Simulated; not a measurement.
{"formula": "LaY2Ir9", "space_group": "R-3m", "property": "band gap", "method": {"name": "HSE06, without phonons or spin–orbit coupling", "program": "dft", "known_error": "In our tests HSE06 closed several narrow gaps, of up to 0.3 eV, and an optical one of 0.75 eV. A zero can also be false where the real crystal has a lower symmetry."}, "structure": {"cell": {"a": 5.326, "c": 26.137}, "sites": [["La", "3a", 0, 0, 0], ["Y", "6c", 0, 0, 0.1396], ["Ir", "3b", 0, 0, 0.5], ["Ir", "6c", 0, 0, 0.3324], ["Ir", "18h", 0.1658, 0.8342, 0.4157]], "relaxed_in": "r²SCAN", "starting_structure": "a calculated one from the Alexandria database"}, "values": {"band_gap_eV": 0.0, "band_gap_with_spin_orbit_eV": null}, "ground_state": {"method": "r²SCAN", "program": "dft", "energy_above_hull_meV_per_atom": 0, "band_gap_eV": 0.0, "band_gap_with_spin_orbit_eV": 0.0, "magnetic_order": "none"}, "notes_on_the_results": {"notes": ["HSE06 with spin–orbit coupling wasn't run, since so plain a metal would have no gap with it either."]}, "run_times": {"this_property": ["HSE06 single point with band energies (12 atoms, 64 k-points, bands at 9 k-points): 48 s on 16 vCPUs (AMD EPYC)."]}}